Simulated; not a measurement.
{"formula": "CoPtCrO6", "space_group": "C2/c", "property": "orbital make-up of the electronic states", "method": {"name": "r²SCAN+U (U = 2.3 eV on Co and 1 eV on Cr), with Löwdin's projections of the states", "program": "our DFT code", "known_error": "In our tests on eleven compounds of Cr to Ni, VASP's U, which acts on other orbitals than our DFT code's, gave the d states 1 to 9 points more of the valence edge, in one made the lowest empty state another band's, and moved the d states' centre up by up to 0.4 eV and the anion's p down by up to 0.6 in the five where those were compared, while another choice of orbitals often changes a share by 10 to 60% of itself."}, "notes": ["Our DFT code projects the states on free atoms' orbitals, made orthogonal by Löwdin's method, and our own script averages over energy, so counts and shares are approximate.", "A shell's centre is the mean energy of the middle 80% of its filled states, over all its element's atoms, and its marks are the means around their 10% and 90% points. Its count includes its share of the bonds, so a formally empty shell has one too.", "What a shell has below the lowest energy that is counted, as in the 2s bands of N, O and F, is left out, so its count can be short.", "Energies are from the Fermi level, and states are counted down to −12 eV. A shell may have gaps between its marks, so its centre is a mean and needn't be a level. Weight in a distant band can pull a mark far out, and the centre too.", "The U lowers the filled states of the shell that it acts on and raises the empty ones, so these figures depend on its size.", "Densities of states are of both spins, and are converged to about 5%, except beside narrow peaks and in dips. Those at the Fermi level are averaged over about 0.1 eV, so beside a steep edge they take in its tail.", "The rest of the states lies in shells that aren't named, such as most elements' outer s, or in no orbital, as between the atoms. Most metals' empty p shells aren't projected on, so their neighbours' counts and shares take in part of that weight.", "These states are calculated without spin–orbit coupling, which would split Pt 5d.", "The remaining notes are on the crystal's structure and ground state.", "The crystal's structure is within 0.1 Å of space group P-31c.", "r²SCAN+U can choose the wrong magnetic order, or give one to a crystal that really has none.", "With a U, an order of the d orbitals can distort a crystal far more than it really does."], "caution": "The crystal's structure or ground state is in some doubt; see the notes after the results.", "structure": {"cell": {"a": 4.972, "b": 8.553, "c": 8.561, "beta": 90.25}, "sites": [["Co", "4a", 0, 0, 0], ["Pt", "4e", 0, 0.332, 0.25], ["Cr", "4e", 0, 0.6683, 0.25], ["O", "8f", 0.156, 0.4945, 0.629], ["O", "8f", 0.1633, 0.1737, 0.6271], ["O", "8f", 0.1799, 0.1676, 0.1262]], "relaxed_in": "r²SCAN+U (U = 2.3 eV on Co and 1 eV on Cr)", "starting_structure": "a calculated one from the Alexandria database"}, "values": {"filled_shells": {"Co 3d": {"electrons_per_atom": 6.9, "centre_eV": -4.57, "lower_mark_eV": -7.2, "upper_mark_eV": -1.3}, "Pt 5d": {"electrons_per_atom": 7.4, "centre_eV": -4.63, "lower_mark_eV": -7.3, "upper_mark_eV": -0.8}, "Cr 3d": {"electrons_per_atom": 4.0, "centre_eV": -3.27, "lower_mark_eV": -6.5, "upper_mark_eV": -0.5}, "O 2p": {"electrons_per_atom": 4.8, "centre_eV": -3.82, "lower_mark_eV": -6.9, "upper_mark_eV": -1.1}}, "states_at_the_fermi_level_per_eV_per_atom": 0.21, "mean_states_per_eV_per_atom_in_ranges_from_the_fermi_level": {"−1.5 to 0 eV": 0.56, "−0.3 to 0 eV": 0.28, "0 to 0.3 eV": 0.28, "0 to 1.5 eV": 0.22}, "shares_at_the_fermi_level_percent": {"O 2p": 55, "Cr 3d": 19, "Pt 5d": 12, "Co 3d": 10, "the rest": 3}, "states_at_the_fermi_level_per_eV_per_atom_of_its_element": {"Co 3d": 0.19, "Pt 5d": 0.23, "Cr 3d": 0.35, "O 2p": 0.17}}, "ground_state": {"method": "r²SCAN+U", "program": "our DFT code", "energy_above_hull_meV_per_atom": 148, "magnetic_order": "ferrimagnetic", "kind_of_order_is_decided_in_this_method": false}, "notes_on_the_results": {"notes": ["Within 1.5 eV of the Fermi level the density of states, per eV and atom and averaged over about 0.1 eV, is highest (0.82) at −0.75 eV. Unaveraged, it is under 0.002, as in a gap or a very light band, from about +1.03 to +1.48 eV.", "The remaining notes are on the crystal's structure and ground state.", "The crystal's relaxation began in space group P-31c with 18 atoms in the primitive cell, and didn't keep that symmetry.", "The magnetic order is undecided, since the states that were compared may fill their orbitals differently.", "The electrons with a U may settle in several states, and this is the lowest that a search found in this cell.", "The crystal comes out as a metal with its U, which suits insulators: a U favours moments, and an order of charges or orbitals that would open a gap can be missed."]}, "run_times": {"this_property": ["Our DFT code, r²SCAN+U single point with density of states (18 atoms, 256 k-points, 1,800-point k-mesh for the density of states, spin-polarised): 6.3 min on 16 vCPUs (Intel Xeon)."]}}